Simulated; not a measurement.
{"formula": "BaV3O8", "space_group": "P-1", "property": "electronic permittivity and Born charges", "method": {"name": "HSE06 perturbation theory, with the ions held, on the structure from r²SCAN+U (U = 1 eV on V), in its magnetic order", "program": "dft", "known_error": "In our tests of HSE06 on 15 magnetic insulators, beside four in which it gave no value or didn't finish, the electronic permittivity was typically 6% from the measured one, and no crystal's mean error was much over 10%, except in two compounds of Eu, whose values were 20 and 51% too high."}, "notes": ["The indices and the reflectance, at normal incidence, hold well below the gap and above the vibrations, and the polarisability is by Clausius and Mossotti's relation. A single permittivity is a mean over directions, and the single index and the reflectance follow from the mean electronic permittivity. The principal indices are listed lowest first, and the birefringence is their spread.", "Tensors have x along a and y in the plane of a and b, and a Born tensor is that of the atom at its site's listed position, with a row for each direction of the field. An element's sites are numbered in the structure's order.", "The structure's stability wasn't tested in HSE06.", "The remaining notes are on the crystal's structure and ground state.", "r²SCAN+U can choose the wrong magnetic order, or give one to a crystal that really has none.", "A U can give moments to a compound with one d electron that really has none, as it does the metal SrVO₃, and VO₂, whose ions really pair.", "With a U, an order of the d orbitals can distort a crystal far more than it really does."], "caution": "Some of these results are doubtful; see the notes after them.", "values": {"electronic_permittivity": 4.47, "refractive_index": 2.12, "principal_refractive_indices": [2.027, 2.114, 2.202], "birefringence": 0.175, "reflectance_below_the_gap": 0.128, "electronic_polarisability_Å3_per_formula_unit": 20.5, "electronic_permittivity_tensor": [[4.8, -0.07, 0.15], [-0.07, 4.48, -0.05], [0.15, -0.05, 4.14]], "born_charges_e": [{"site": "Ba", "mean": 2.9, "tensor": [[2.91, 0.01, 0.14], [0.03, 2.81, -0.11], [-0.04, -0.03, 2.99]]}, {"site": "V1", "mean": 6.49, "tensor": [[7.75, 1.76, 0.82], [-2.55, 6.25, -0.21], [0.91, -0.01, 5.47]]}, {"site": "V2", "mean": 4.55, "tensor": [[5.0, -1.08, 0.05], [0.84, 4.71, -0.01], [0.14, -0.1, 3.95]]}, {"site": "O1", "mean": -2.32, "tensor": [[-3.89, -1.03, 1.3], [-0.99, -1.57, 0.91], [0.9, 0.68, -1.52]]}, {"site": "O2", "mean": -2.77, "tensor": [[-4.01, 1.51, -1.88], [1.73, -2.39, 0.85], [-1.54, 0.68, -1.89]]}, {"site": "O3", "mean": -1.84, "tensor": [[-1.11, 0.03, -0.06], [-0.01, -1.12, -0.07], [0.04, -0.07, -3.29]]}, {"site": "O4", "mean": -2.32, "tensor": [[-1.32, -0.31, 0.1], [-0.32, -4.16, -1.52], [0.02, -1.16, -1.47]]}]}, "structure": {"cell": {"a": 5.028, "b": 5.046, "c": 7.808, "alpha": 89.72, "beta": 71.23, "gamma": 60.32}, "sites": [["Ba", "1a", 0, 0, 0], ["V", "1g", 0, 0.5, 0.5], ["V", "2i", 0.4769, 0.7651, 0.2842], ["O", "2i", 0.1216, 0.758, 0.3437], ["O", "2i", 0.2156, 0.5245, 0.6477], ["O", "2i", 0.3642, 0.3169, 0.9441], ["O", "2i", 0.4076, 0.1292, 0.3394]], "relaxed_in": "r²SCAN+U (U = 1 eV on V)", "starting_structure": "a calculated one from the Alexandria database"}, "ground_state": {"method": "r²SCAN+U", "program": "dft", "energy_above_hull_meV_per_atom": 54, "magnetic_order": "ferromagnetic", "kind_of_order_is_decided_in_this_method": false}, "notes_on_the_results": {"notes": ["Where the gap without exact exchange is narrow or closed, as it is here, HSE06's electronic permittivity can be far off.", "The remaining notes are on the crystal's structure and ground state.", "The crystal's relaxation began in space group R-3 with 12 atoms in the primitive cell, and didn't keep that symmetry.", "The crystal lies 54 meV per atom above another structure of this formula, one from the Materials Project in space group P2_1/m.", "The magnetic order is undecided, since the lowest states are too close to rank with confidence."]}, "run_times": {"this_property": ["HSE06 single point (12 atoms, 60 k-points, spin-polarised): 5.7 min on 16 vCPUs (AMD EPYC).", "HSE06 DFPT permittivity and Born charges with their ground state (12 atoms, 60 k-points, further k-points of its own for the field's response, spin-polarised): 4.2 min on 32 vCPUs (AMD EPYC).", "Together these used 3.8 vCPU-hours."]}}